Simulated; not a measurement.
{"formula": "La6Ni2Au", "space_group": "Immm", "property": "plasma frequency and Fermi velocity", "method": {"name": "r²SCAN", "program": "The DFT code and BoltzTraP2 26.3.1", "known_error": "In our tests on 28 metals, its plasma frequencies missed the measured ones by 13% in the median and were mostly too high, most of all in the magnets Fe and FeSn, at 1.7 and 2.6 times the measured."}, "notes": ["BoltzTraP2 interpolated the bands from 1245 irreducible k-points. The sums over the Fermi surface are at 300 K, without spin–orbit coupling. The plasma frequency is Drude's, unscreened. All electrons are taken to have one mean free path λ, which isn't calculated. Correlations that make electrons heavier are left out."], "structure": {"cell": {"a": 9.374, "b": 10.39, "c": 10.554}, "sites": [["La", "8l", 0, 0.2914, 0.203], ["La", "8m", 0.2099, 0, 0.1678], ["La", "8n", 0.3069, 0.3259, 0], ["Ni", "4g", 0, 0.1281, 0], ["Ni", "4i", 0, 0, 0.3646], ["Au", "2b", 0, 0.5, 0.5], ["Au", "2d", 0.5, 0, 0.5]], "relaxed_in": "r²SCAN", "starting_structure": "a calculated one from the Alexandria database"}, "values": {"plasma_frequency_eV": 1.91, "rms_fermi_velocity_1e5_m_per_s": 2.2, "resistivity_times_mean_free_path_1e-16_ohm_m2": 32.7, "lowest_plasma_frequency_eV": 1.67, "highest_plasma_frequency_eV": 2.11, "resistivity_times_mean_free_path_along_best_axis_1e-16_ohm_m2": 28.2, "resistivity_times_mean_free_path_along_worst_axis_1e-16_ohm_m2": 41.1}, "ground_state": {"method": "r²SCAN", "program": "dft", "energy_above_hull_meV_per_atom": 15, "magnetic_order": "none"}, "notes_on_the_results": {"notes": ["The plasma frequency is 2.11 eV along b, 1.92 along c and 1.67 along a, with a root mean square of 1.91. On their own k-mesh, these sums have 0.82 states per eV and atom at the Fermi level.", "The resistivity times λ is 28.2 × 10⁻¹⁶ Ω m² along b, 31.4 along c and 41.1 along a, with a harmonic mean of 32.7."]}, "run_times": {"this_property": ["r²SCAN single point with band energies, 10 runs (18 atoms, 96 k-points): from 32 s (bands at 38 k-points) to 2.5 min (bands at 320 k-points) on 16 vCPUs, summing to 14 min.", "BoltzTraP2, band interpolation and Boltzmann transport, 5 runs (18 atoms): from 2 s (10 bands, 38 irreducible k-points) to 10 s (11 bands, 1,245 irreducible k-points) on 4 vCPUs (AMD EPYC), summing to 22 s.", "Together these used 3.7 vCPU-hours."]}}